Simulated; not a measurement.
{"formula": "C5H3AgN6", "space_group": "P2_1/c", "property": "effective masses", "method": {"name": "r²SCAN+rVV10 without spin–orbit coupling or phonons, as the bare bands' conductivity masses, averaged over each edge's carriers at 300 K", "program": "The DFT code and BoltzTraP2 26.3.1"}, "notes": ["The layers lie in the bc plane.", "A carrier's mass is the harmonic mean over directions.", "The distance to the next band is the least at one k-point, among the states within 0.1 eV of the edge.", "Values are capped at 50 mₑ. A heavier mass is only rough, and the interpolation's noise can make it far too light.", "Coordinates of k are in the reciprocal axes of the conventional cell.", "The remaining notes are on the crystal's structure and ground state.", "The gap in r²SCAN+rVV10 is typically 20 to 30% too narrow, by our tests."], "caution": "Some of these results are doubtful; see the notes after them.", "values": {"electron_mass_mₑ": 4.2, "electron_masses_by_direction_mₑ": {"along a": 2.2, "normal to the ab plane": 3.9, "along b": "over 50"}, "electron_mass_within_layers_mₑ": 7.7, "electron_density_of_states_mass_mₑ": 5.7, "effective_density_of_conduction_states_at_300_K_per_cm3": 3.4e+20, "conduction_bottom_at": "zone-boundary point k = (0.5, 0, 0)", "distance_to_the_next_conduction_band_eV": 0.0, "hole_mass_mₑ": 2.5, "hole_masses_by_direction_mₑ": {"along b": 1.7, "at 5° from the normal to the ab plane": 2.4, "at 5° from a": 5.2}, "hole_mass_within_layers_mₑ": 2.0, "hole_density_of_states_mass_mₑ": 2.6, "effective_density_of_valence_states_at_300_K_per_cm3": 1.1e+20, "valence_top_at": "Γ", "distance_to_the_next_valence_band_eV": 0.0}, "structure": {"cell": {"a": 3.396, "b": 12.534, "c": 14.374, "beta": 90.5}, "sites": [["Ag", "4e", 0.2311, 0.2, 0.2829], ["C", "4e", 0.0883, 0.671, 0.534], ["C", "4e", 0.085, 0.6494, 0.4392], ["C", "4e", 0.1269, 0.1595, 0.4957], ["C", "4e", 0.1374, 0.1821, 0.5907], ["C", "4e", 0.2753, 0.1028, 0.6569], ["N", "4e", 0.0276, 0.2222, 0.1234], ["N", "4e", 0.016, 0.2327, 0.4338], ["N", "4e", 0.3544, 0.1237, 0.7466], ["N", "4e", 0.3507, 0.0012, 0.6362], ["N", "4e", 0.4795, 0.0324, 0.783], ["N", "4e", 0.4754, 0.5406, 0.2163], ["H", "4e", 0.1792, 0.6119, 0.5851], ["H", "4e", 0.1783, 0.5726, 0.4119], ["H", "4e", 0.2163, 0.0822, 0.4697]], "relaxed_in": "r²SCAN+rVV10", "starting_structure": "a measured one from the Crystallography Open Database"}, "ground_state": {"method": "r²SCAN+rVV10", "program": "dft", "energy_above_hull_meV_per_atom": 315, "magnetic_order": "none"}, "notes_on_the_results": {"notes": ["Electrons, whose edge lies at the zone-boundary point k = (0.5, 0, 0): 2.20 mₑ along a, 3.92 normal to the ab plane and 180 along b, with a harmonic mean of 4.19. Within the layers the mass runs from 3.91 mₑ along c to 180 along b, with a harmonic mean of 7.66, or 7.26 with the heavier counted as 50. Their density-of-states mass, with all bands and valleys, is 5.69 mₑ. At the edge's own wavevector, the next band lies 0.01 eV higher. Among the states within 0.1 eV of the edge, that vertical distance falls to zero.", "The gap of these bands, 1.42 eV, is well under HSE06's with spin–orbit coupling, 2.55, so their edges may be other states than the real ones, or have other shapes."], "on_the_method": {"known_error": "We have no test on bands as narrow as its electrons', whose masses depend strongly on the functional, and whose real carriers often hop as small polarons."}}, "run_times": {"this_property": ["r²SCAN+rVV10 single point with band energies, 6 runs (60 atoms, 20 k-points): from 20 s (bands at 12 k-points) to 2.1 min (bands at 320 k-points) on 16 vCPUs (Intel Xeon), summing to 7.2 min.", "BoltzTraP2, band interpolation and Boltzmann transport (60 atoms, 8 bands, 452 irreducible k-points): 17 s on 4 vCPUs (Intel Xeon).", "Together these used 2.0 vCPU-hours."]}}